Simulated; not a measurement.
{"formula": "Sm(HCO2)3", "space_group": "R3m", "property": "band gap", "method": {"name": "HSE06, without phonons or spin–orbit coupling", "program": "our DFT code"}, "notes": ["Real 4f levels can lie within the gap, and absorb light below it.", "Coordinates of k are in the reciprocal axes of the conventional cell.", "The remaining notes are on the crystal's structure and ground state.", "Sm is calculated as trivalent, with its 4f electrons held in the core, so their moment and levels are left out. Its PAW file is pslibrary's, regenerated with an added f projector that was set by agreement with VASP.", "Sm's empty 4f level may really lie below the conduction band, and narrow the gap."], "structure": {"cell": {"a": 10.493, "c": 4.029}, "sites": [["Sm", "3a", 0, 0, 0], ["H", "9b", 0.1614, 0.8386, 0.469], ["C", "9b", 0.18, 0.82, 0.2101], ["O", "9b", 0.1329, 0.8671, 0.9834], ["O", "9b", 0.2489, 0.7511, 0.162]], "relaxed_in": "r²SCAN", "starting_structure": "a measured one from the Crystallography Open Database"}, "values": {"band_gap_eV": 5.97, "gap_type": "direct", "valence_top_at": "zone-boundary point k = (0, 1, 0.5)", "conduction_bottom_at": "zone-boundary point k = (0, 1, 0.5)", "least_direct_gap_eV": 5.97}, "ground_state": {"method": "r²SCAN", "program": "our DFT code", "energy_above_hull_meV_per_atom": 125, "band_gap_eV": 4.66, "magnetic_order_without_4f_moments": "none"}, "notes_on_the_results": {"on_the_method": {"known_error": "In our tests on crystals other than halides to which it gave 4 to 6 eV, HSE06 missed 14 measured band gaps by 0.4 eV on average, nearly always too narrow, and 28 edges of absorption by as much, either way."}}, "run_times": {"this_property": ["Our DFT code, HSE06 single point with band energies (13 atoms, 45 k-points, bands at 2 k-points): 22 s on 16 vCPUs (AMD EPYC)."]}}